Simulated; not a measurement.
{"formula": "LaZn2PN4", "space_group": "I-42m", "property": "Seebeck coefficient against doping and temperature", "of": {"carriers": "electrons"}, "method": {"name": "Boltzmann equation at a constant relaxation time, on r²SCAN's bands with spin–orbit coupling", "program": "The DFT code and BoltzTraP2 26.3.1", "known_error": "In our only tests with gaps over 1 eV in r²SCAN, on three oxides and TiCoSb, whose gaps reach 2.2 eV, it fell short of all 14 measured coefficients, typically by a third."}, "notes": ["BoltzTraP2 interpolated the bands from 224 k-points that symmetry leaves distinct, and misses further points near the edges by about 1 meV.", "Each mass is that of one parabolic band with as many electrons and the same conductivity or Seebeck coefficient.", "The values without an axis are for grains of all orientations side by side.", "While one sign of carrier conducts, the coefficient depends on how the relaxation time changes with energy, and not on its length. The second set of values has scattering in proportion to the density of states, which in doped crystals missed measurements by more, nearly always falling short, and sometimes had the wrong sign.", "The highest power factor is sought among the dopings of 10¹⁷ to 10²¹ per cm³ that give the coefficient the carriers' own sign, and leave the Fermi level within 0.5 eV of the gap.", "Doping only moves the Fermi level in the static crystal's bands, which is crude at 10²¹ per cm³. Phonon drag and polarons are left out, and whether the crystal can be so doped or so heated isn't calculated.", "The remaining notes are on the crystal's structure and ground state.", "The gap in r²SCAN is typically 20 to 30% too narrow, by our tests."], "caution": "Some of these results are doubtful; see the notes after them.", "structure": {"cell": {"a": 5.23, "c": 6.98}, "sites": [["La", "2a", 0, 0, 0], ["Zn", "4d", 0, 0.5, 0.25], ["P", "2b", 0, 0, 0.5], ["N", "8i", 0.1849, 0.1849, 0.3655]], "relaxed_in": "r²SCAN", "starting_structure": "a calculated one from the Alexandria database"}, "values": {"net_doping_per_cm3": [1e+18, 1e+19, 1e+20, 1e+21], "seebeck_coefficient_microvolt_per_K": {"300 K": [-353, -169, -49, null], "600 K": [-445, -252, -95, null], "900 K": [-502, -307, -135, null]}, "seebeck_coefficient_with_scattering_by_density_of_states_microvolt_per_K": {"300 K": [-301, -125, -23, null], "600 K": [-390, -199, -50, null], "900 K": [-441, -246, -76, null]}, "seebeck_coefficient_by_axis_microvolt_per_K": {"a": {"300 K": [-354, -169, -50, null], "600 K": [-446, -253, -96, null], "900 K": [-504, -309, -138, null]}, "c": {"300 K": [-352, -167, -47, null], "600 K": [-442, -249, -90, null], "900 K": [-496, -301, -127, null]}}, "conductivity_over_relaxation_time_1e18_per_ohm_m_s": {"300 K": [0.08, 0.79, 6.7, null], "600 K": [0.075, 0.74, 6.5, null], "900 K": [0.069, 0.68, 6.1, null]}, "conductivity_over_relaxation_time_by_axis_1e18_per_ohm_m_s": {"a": {"300 K": [0.084, 0.82, 7.1, null], "600 K": [0.078, 0.77, 6.9, null], "900 K": [0.073, 0.72, 6.5, null]}, "c": {"300 K": [0.074, 0.72, 5.9, null], "600 K": [0.068, 0.66, 5.7, null], "900 K": [0.061, 0.6, 5.2, null]}}, "fermi_level_above_the_conduction_band_bottom_eV": {"300 K": [-0.04, 0.04, 0.21, null], "600 K": [-0.14, -0.01, 0.2, null], "900 K": [-0.26, -0.07, 0.17, null]}, "conductivity_mass_in_electron_masses": {"300 K": [0.35, 0.36, 0.42, null], "600 K": [0.38, 0.38, 0.44, null], "900 K": [0.41, 0.41, 0.46, null]}, "seebeck_mass_in_electron_masses": {"300 K": [0.33, 0.34, 0.36, null], "600 K": [0.34, 0.35, 0.36, null], "900 K": [0.36, 0.36, 0.38, null]}, "highest_power_factor_over_relaxation_time_1e10_W_per_m_K2_s": {"300 K": 2.3, "600 K": 6.2, "900 K": 11}, "doping_at_that_power_factor_per_cm3": {"300 K": 2e+19, "600 K": 5e+19, "900 K": 1e+20}, "seebeck_coefficient_at_that_power_factor_microvolt_per_K": {"300 K": -132, "600 K": -136, "900 K": -137}, "gap_of_these_bands_eV": 2.28}, "ground_state": {"method": "r²SCAN", "program": "dft", "energy_above_hull_meV_per_atom": 0, "magnetic_order": "none"}, "notes_on_the_results": {"notes": ["The bands have a gap of 2.28 eV, against a gap of 2.28 eV without spin–orbit coupling. r²SCAN puts empty f bands too low and filled ones too high, so these results would be unreliable if the narrow f bands of La lay near a band edge, which this calculation doesn't tell.", "Within 0.3 eV of their bottom, the conduction bands have minima at Γ (one valley).", "A null Seebeck coefficient at one doping is where the Fermi level would lie over 0.5 eV beyond the gap, which wasn't calculated."]}, "run_times": {"this_property": ["r²SCAN+SOC single point with band energies, 3 runs (8 atoms, 5×5×5 k-mesh): from 8 s (bands at 46 k-points) to 14 s (bands at 172 k-points) on 16 vCPUs (AMD EPYC), summing to 30 s.", "BoltzTraP2, band interpolation and Boltzmann transport (8 atoms, 8 bands, 224 irreducible k-points): 8 s on 4 vCPUs (Intel Xeon).", "BoltzTraP2, band interpolation and search for valleys (8 atoms, 8 bands, 224 irreducible k-points): 3 s on 4 vCPUs (Intel Xeon).", "Together these used 8.7 vCPU-minutes."]}}